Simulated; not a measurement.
{"formula": "CrTe2", "space_group": "C2/m", "property": "relaxed structure and formation energy", "method": {"name": "r²SCAN+rVV10", "program": "dft"}, "notes": ["A learned potential took the relaxation's first steps, and DFT finished it. No distortion of lower symmetry was looked for, except any that an order of spins or orbitals brings, so the crystal may be unstable against one.", "The values with spin–orbit coupling rest on a further run, with no atom moved and the spins started along c. All the others leave it out.", "The hull is built from a list of measured and predicted phases of these elements, in the same method. Most of those were relaxed by a learned potential and then loosely by DFT, which in a few left the potential's cell as it was.", "In our tests the cohesive energies of 22 transition metals missed by 0.4 eV per atom on average, and a compound carries its elements' errors in proportion.", "The states at the Fermi level are averaged over about 0.1 eV.", "A label such as Cr1 counts that element's sites, in the structure's order.", "The formation energy is relative to antiferromagnetic bcc Cr and trigonal Te.", "r²SCAN+rVV10 can give a metal moments that are too large, or that the real one lacks, and can choose the wrong order.", "r²SCAN's large moments on Cr made several metals' volumes over 5% too large in our tests."], "caution": "Some of these results are doubtful; see the notes after them.", "values": {"formation_energy_eV_per_atom": -0.362, "energy_above_hull_meV_per_atom": 21, "cohesive_energy_eV_per_atom": 3.28, "band_gap_eV": 0.0, "states_at_fermi_level_per_eV_per_atom": 0.27, "unenhanced_sommerfeld_coefficient_mJ_per_K2_per_mol_of_atoms": 0.63, "density_g_per_cm3": 6.58, "volume_Å3_per_atom": 25.85, "magnetic_order": "antiferromagnetic", "kind_of_order_is_decided_in_this_method": true, "net_moment_μB_per_formula_unit": 0.0, "formation_energy_with_spin_orbit_eV_per_atom": -0.358, "band_gap_with_spin_orbit_eV": 0.0, "states_at_fermi_level_with_spin_orbit_per_eV_per_atom": 0.29, "dimensions_of_bonding": 3, "is_polar": false, "nearest_neighbours_Å": {"Cr–Te": 2.68}, "neighbours": {"Cr1": "6 Te (2 at 2.68 and 4 at 2.76 Å) [CrTe₆ octahedron, angles 87 to 93°]", "Cr2": "6 Te at 2.71 to 2.79 Å [CrTe₆ octahedron, angles 82 to 97°]", "Te1": "3 Cr (1 at 2.68 and 2 at 2.71 Å) and 1 Te at 3.26 Å", "Te2": "3 Cr (2 at 2.72 and 1 at 2.77 Å) and 1 Te at 3.26 Å", "Te3": "3 Cr (2 at 2.76 and 1 at 2.79 Å) and 1 Te at 2.87 Å"}, "lowest_mixture_of_other_formulas": [{"formula": "Cr5Te8", "space_group": "C2/m", "share_of_atoms": 0.867, "formation_energy_eV_per_atom": -0.442, "structure_is_from": "the Materials Project"}, {"formula": "Te", "share_of_atoms": 0.133}], "energy_above_that_mixture_meV_per_atom": 21}, "measured": ["Measured on CrTe2 (P-3m1): saturation moment per atom 0.7 μB (magnetisation).", "Measured on CrTe2 (P-3m1): saturation moment per atom 0.5667 μB."], "structure": {"cell": {"a": 20.589, "b": 4.006, "c": 5.641, "beta": 89.28}, "sites": [["Cr", "2a", 0, 0, 0], ["Cr", "4i", 0.3377, 0, 0.4752], ["Te", "4i", 0.1203, 0, 0.8118], ["Te", "4i", 0.217, 0, 0.2646], ["Te", "4i", 0.4572, 0, 0.7029]], "relaxed_in": "r²SCAN+rVV10", "before_relaxation": {"source": "a calculated one from the Alexandria database", "space_group": "C2/m", "cell": {"a": 20.346, "b": 3.957, "c": 5.747, "beta": 92.11}, "sites": [["Cr", "2a", 0, 0, 0], ["Cr", "4i", 0.3393, 0, 0.4773], ["Te", "4i", 0.1182, 0, 0.7996], ["Te", "4i", 0.2145, 0, 0.2686], ["Te", "4i", 0.4552, 0, 0.7151]]}}, "notes_on_the_results": {"notes": ["Through its 6 Te, Cr1 shares edges with 2 Cr, and corners with 8 Cr (Cr–Te–Cr 122 to 125°). Through its 6 Te, Cr2 shares edges with 4 Cr, and corners with 4 Cr (Cr–Te–Cr 122 to 125°).", "Another structure of this formula, one from the Materials Project in space group P-3m1, lies 3 meV per atom below the crystal, which counts as a tie, and has nearly the same volume.", "Against the structure on which the magnetic orders were first compared, the lowest one's relaxation strains the crystal by up to 2.6% and shifts atoms by up to 0.06 Å.", "It has no gap, as the valence and conduction bands overlap, by at least 0.69 eV.", "With spin–orbit coupling it has no gap, as the valence and conduction bands overlap by at least 0.61 eV. Without it there is none, as they overlap by at least 0.69 eV. The two overlaps come from different k-points, so a change in them needn't all be the coupling's."], "on_the_method": {"known_error": "On compounds with a large volume per atom in our tests, it missed measured formation enthalpies by 0.06 eV per atom and volumes by 1.7% on average. Its competing phases and elements may have used any of our builds. Put on one zero, their energies agreed within 0.13 meV per atom in nine of ten, but about one magnetic run in fifty ended in another state."}}, "run_times": {"relaxation_and_ground_state": ["The learned potential PET-OMat, first guess at the structure, which DFT may not use (9 atoms): 10 s on 4 vCPUs (AMD EPYC).", "r²SCAN+rVV10 single point (9 atoms, 48 k-points, spin-polarised): 7 s on 4 vCPUs (AMD EPYC).", "r²SCAN+rVV10 single point, 20 runs (spin-polarised): from 11 s (9 atoms, 200 k-points, light settings) to 32 s (9 atoms, 392 k-points) on 16 vCPUs, summing to 7.2 min.", "r²SCAN+rVV10 relaxation, 5 runs (spin-polarised): from 29 s (9 atoms, 160 k-points, 7 steps) to 2.5 min (9 atoms, 392 k-points, 11 steps) on 16 vCPUs (Intel Xeon), summing to 5.5 min.", "r²SCAN+rVV10 single point with band energies, 3 runs (18 atoms, 196 k-points, spin-polarised): from 41 s (bands at 24 k-points) to 87 s (bands at 156 k-points) on 16 vCPUs (Intel Xeon), summing to 3.0 min.", "r²SCAN+rVV10 single point with density of states (18 atoms, 48 k-points, 384-point k-mesh for the density of states, spin-polarised): 1.9 min on 16 vCPUs (Intel Xeon).", "r²SCAN+rVV10+SOC single point with density of states (18 atoms, 48 k-points, 384-point k-mesh for the density of states): 2.3 min on 16 vCPUs (Intel Xeon).", "r²SCAN+rVV10+SOC single point with band energies (18 atoms, 48 k-points, bands at 14 k-points): 2.2 min on 16 vCPUs (Intel Xeon).", "Together these used 5.9 vCPU-hours."]}}